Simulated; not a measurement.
{"formula": "BiSbTe", "space_group": "Pnma", "property": "surface energy and work function", "of": {"face": "(1 0 1)", "termination": "BiTe, with Te at 1.11 Å beneath it as cut"}, "method": {"name": "r²SCAN+rVV10 on a slab", "program": "dft", "known_error": "In our r²SCAN tests, work functions were 0.2 eV too low on average and up to 0.7 (37 faces of 16 crystals), and five elements' mean surface energies within 21% of measurement; compounds' are untested."}, "notes": ["The surface stress is rough: in our test on one face of a metal, it went from 0.8 to 1.9 N/m with the mesh and the thickness.", "The cut breaks 6.7 Bi–Te (3.39 Å) bonds per nm², besides 6.7 Sb–Te (3.67 Å) contacts, for the two new faces together.", "The slab is bare and stoichiometric. A learned potential (PET-OMat) chose its cut and starting positions, from which r²SCAN+rVV10 relaxed it. A reconstruction may have been missed, and no other thickness was tried.", "The values leave out spin–orbit coupling."], "caution": "Some of these results are doubtful; see the notes after them.", "values": {"surface_energy_J_per_m2": 0.37, "work_function_eV": null, "tensile_surface_stress_averaged_over_directions_N_per_m": 0.5, "outer_atoms_move_out_from_slab_middle_A": {"Bi": -0.11, "Te": 0.13}}, "structure": {"cell": {"a": 8.396, "b": 4.266, "c": 11.088}, "sites": [["Bi", "4c", 0.1492, 0.25, 0.2235], ["Sb", "4c", 0.1145, 0.25, 0.4924], ["Te", "4c", 0.085, 0.25, 0.8487]], "relaxed_in": "r²SCAN+rVV10", "starting_structure": "a calculated one from the Alexandria database", "slab": {"atoms": 24, "thickness_A": 13.4, "surface_cell": {"a": 4.27, "b": 13.91, "gamma": 90.0}}}, "ground_state": {"method": "r²SCAN+rVV10", "program": "dft", "energy_above_hull_meV_per_atom": 64, "magnetic_order": "none"}, "notes_on_the_results": {"notes": ["The crystal has next to no gap, but the slab has one of 0.28 eV, and its Fermi level is taken at the middle of that. So its levels are unreliable, and aren't given as values.", "The atoms of so soft a crystal can stay where the learned potential left them, with forces under the limit, so the outer atoms' moves are unsure.", "The remaining notes are on the crystal's structure and ground state.", "The ground state's bands, in r²SCAN+rVV10, touch or overlap only slightly, and that functional can close a real gap.", "Spin–orbit coupling takes the ground state's density of states at the Fermi level from 0.02 to 0.05 per eV per atom."]}, "run_times": {"this_property": ["The learned potential PET-OMat, first guess at the structure, which DFT may not use (12 atoms): 11 s on 4 vCPUs (Intel Xeon).", "The learned potential PET-OMat, screening and relaxations of candidate slabs, 3 runs (at most 128 atoms): from 28 s (1 face) to 9.1 min (14 faces) on 16 vCPUs, summing to 13 min.", "r²SCAN+rVV10 relaxation in a fixed cell, 3 runs (cell with vacuum): from 41 s (24 atoms, 27 k-points, 7 steps) to 2.2 min (48 atoms, 16 k-points, 8 steps) on 16 vCPUs (AMD EPYC), summing to 4.0 min.", "r²SCAN+rVV10 single point, 5 runs: from 20 s (12 atoms, 91 k-points, cell with vacuum) to 71 s (48 atoms, 25 k-points, cell with vacuum) on 16 vCPUs (AMD EPYC), summing to 2.9 min.", "r²SCAN+rVV10 single point (12 atoms, 520 k-points): 2.1 min on 4 vCPUs (Intel Xeon 6975P-C).", "r²SCAN+rVV10 single point with band energies, 2 runs (cell with vacuum): 44 s (24 atoms, 52 k-points, bands at 21 k-points) and 1.7 min (48 atoms, 25 k-points, bands at 12 k-points) on 16 vCPUs (AMD EPYC).", "Together these used 6.1 vCPU-hours.", "These runs were for 3 cuts of its faces together."]}}